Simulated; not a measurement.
{"formula": "Bi12O16F5", "space_group": "P-1", "property": "relaxed structure and formation energy", "method": {"name": "r²SCAN", "program": "dft", "known_error": "On oxides and halides in our tests, it missed measured formation enthalpies by 0.07 eV per atom and volumes by 1% on average. Its competing phases and elements may have used any of our builds. Put on one zero, their energies agreed within 0.13 meV per atom in nine of ten, but about one magnetic run in fifty ended in another state."}, "notes": ["The values with spin–orbit coupling rest on a further run, with no atom moved and the spins started along c. All the others leave it out. In our tests on four compounds of Pb, formation energies lay 0.12 eV per atom below measured enthalpies on average without the coupling, and 0.03 below with it.", "The hull is built from a list of measured and predicted phases of these elements, in the same method. Most of those were relaxed by a learned potential and then loosely by DFT, which in a few left the potential's cell as it was.", "Without spin–orbit coupling, which lowers free atoms of Tl, Pb, Bi and Po, the cohesive energy is too high.", "A label such as Bi1 counts that element's sites, in the structure's order.", "The formation energy is relative to rhombohedral Bi, O₂ molecules and F₂ molecules.", "r²SCAN can choose the wrong magnetic order, or give one to a crystal that really has none."], "caution": "Some of these results are doubtful; see the notes after them.", "structure": {"cell": {"a": 7.684, "b": 10.444, "c": 13.393, "alpha": 79.19, "beta": 84.46, "gamma": 85.98}, "sites": [["Bi", "2i", 0.0307, 0.4332, 0.8697], ["Bi", "2i", 0.0773, 0.2596, 0.6372], ["Bi", "2i", 0.1219, 0.052, 0.3802], ["Bi", "2i", 0.1832, 0.8996, 0.1383], ["Bi", "2i", 0.2157, 0.4367, 0.3913], ["Bi", "2i", 0.2425, 0.737, 0.8854], ["Bi", "2i", 0.2594, 0.2737, 0.1103], ["Bi", "2i", 0.2926, 0.5721, 0.6332], ["Bi", "2i", 0.319, 0.1037, 0.862], ["Bi", "2i", 0.3711, 0.9468, 0.6176], ["Bi", "2i", 0.4211, 0.7491, 0.3704], ["Bi", "2i", 0.4593, 0.59, 0.1188], ["O", "2i", 0.0082, 0.635, 0.9359], ["O", "2i", 0.0491, 0.2057, 0.8083], ["O", "2i", 0.077, 0.4492, 0.6951], ["O", "2i", 0.0962, 0.0637, 0.5527], ["O", "2i", 0.1358, 0.6167, 0.4451], ["O", "2i", 0.1743, 0.8672, 0.3133], ["O", "2i", 0.2237, 0.4599, 0.1647], ["O", "2i", 0.2305, 0.7264, 0.0633], ["O", "2i", 0.2672, 0.5789, 0.7968], ["O", "2i", 0.2895, 0.2679, 0.9481], ["O", "2i", 0.3007, 0.3784, 0.5429], ["O", "2i", 0.327, 0.1411, 0.6841], ["O", "2i", 0.3845, 0.9589, 0.4465], ["O", "2i", 0.4423, 0.5403, 0.328], ["O", "2i", 0.451, 0.7879, 0.2], ["O", "2i", 0.4866, 0.6275, 0.9407], ["F", "1a", 0, 0, 0], ["F", "1d", 0.5, 0, 0], ["F", "2i", 0.0178, 0.9176, 0.7871], ["F", "2i", 0.1233, 0.7771, 0.6182], ["F", "2i", 0.4573, 0.2519, 0.3735], ["F", "2i", 0.4778, 0.0776, 0.2163]], "relaxed_in": "r²SCAN", "before_relaxation": {"source": "a calculated one from the Alexandria database", "space_group": "C2", "cell": {"a": 26.929, "b": 3.785, "c": 10.523, "beta": 101.51}, "sites": [["Bi", "4c", 0.0574, 0, 0.7309], ["Bi", "4c", 0.064, 0.5024, 0.4231], ["Bi", "4c", 0.0677, 0.9948, 0.1025], ["Bi", "4c", 0.1839, 0.499, 0.2559], ["Bi", "4c", 0.1866, 0.0002, 0.5635], ["Bi", "4c", 0.191, 0.988, 0.9427], ["O", "4c", 0.0282, 0.9998, 0.273], ["O", "4c", 0.031, 0.5045, 0.6226], ["O", "4c", 0.0974, 0.4994, 0.2124], ["O", "4c", 0.0987, 0.0011, 0.5572], ["O", "4c", 0.1555, 0.9996, 0.1269], ["O", "4c", 0.1571, 0.5014, 0.4579], ["O", "4c", 0.2203, 0.0003, 0.3833], ["O", "4c", 0.2242, 0.4982, 0.0542], ["F", "2a", 0, 0.5067, 0], ["F", "4c", 0.1015, 0.5282, 0.906], ["F", "4c", 0.1897, 0.5127, 0.767]]}}, "values": {"formation_energy_eV_per_atom": -1.526, "energy_above_hull_meV_per_atom": 44, "cohesive_energy_eV_per_atom": 3.87, "band_gap_eV": 0.43, "gap_is_direct": false, "least_direct_gap_eV": 0.75, "density_g_per_cm3": 9.05, "volume_Å3_per_atom": 15.9, "magnetic_order": "ferromagnetic", "kind_of_order_is_decided_in_this_method": false, "net_moment_μB_per_formula_unit": 1.0, "formation_energy_with_spin_orbit_eV_per_atom": -1.355, "band_gap_with_spin_orbit_eV": 0.43, "dimensions_of_bonding": 3, "is_polar": false, "nearest_neighbours_Å": {"Bi–O": 2.13, "Bi–F": 2.37}, "neighbours": {"Bi1 and Bi12": "8 O at 2.23 to 2.83 Å [BiO₈ cube]", "Bi2": "7 O at 2.25 to 2.51 Å", "Bi3, Bi4 and Bi9": "4 O at 2.15 to 2.43 Å and 2 F at 2.46 to 2.67 Å [more F from 3.04 Å]", "Bi5": "5 O (3 at 2.13 to 2.17 and 2 at 2.73 to 2.99 Å) and 1 F at 2.61 Å [BiO₃ trigonal pyramid; 1 more O at 3.32 Å]", "Bi6": "4 O at 2.14 to 2.36 Å and 2 F at 2.71 and 3.04 Å", "Bi7": "4 O at 2.17 to 2.30 Å and 1 F at 2.81 Å [1 more F at 3.07 Å]", "Bi8": "5 O at 2.17 to 2.84 Å and 2 F at 2.41 and 2.73 Å", "Bi10": "4 O at 2.21 to 2.51 Å and 3 F (1 at 2.37, 1 at 2.57 and 1 at 2.69 Å)", "Bi11": "7 O at 2.23 to 2.68 Å", "O1, O2 and O4": "4 Bi at 2.14 to 2.65 Å", "O3, O8 and O14": "4 Bi (3 at 2.13 to 2.36 and 1 at 2.68 to 2.74 Å)", "O5": "4 Bi (2 at 2.17 to 2.25 and 2 at 2.68 to 2.84 Å, the nearest two 116° apart)", "O6, O12 and O15": "4 Bi at 2.18 to 2.50 Å", "O7": "4 Bi (3 at 2.19 to 2.31 and 1 at 2.99 Å)", "O9": "4 Bi (2 at 2.19 to 2.20, 1 at 2.46 and 1 at 2.83 Å, the nearest two 134° apart)", "O10": "4 Bi (2 at 2.17 to 2.23 and 2 at 2.51 to 2.70 Å, the nearest two 133° apart)", "O11": "4 Bi at 2.16 to 2.68 Å", "O13 and O16": "4 Bi at 2.21 to 2.57 Å", "F1 and F2": "2 Bi at 2.46 to 2.47 Å (180° apart)", "F3": "3 Bi (1 at 2.54, 1 at 2.65 and 1 at 2.71 Å)", "F4": "3 Bi (1 at 2.41, 1 at 2.50 and 1 at 2.69 Å)", "F5": "3 Bi (1 at 2.37, 1 at 2.61 and 1 at 2.73 Å)", "F6": "4 Bi at 2.57 to 3.04 Å"}, "shortest_distances_of_other_pairs_Å": {"Bi–Bi": 3.57}, "lowest_mixture_of_other_formulas": [{"formula": "BiOF", "space_group": "Pbcm", "share_of_atoms": 0.455, "formation_energy_eV_per_atom": -1.946, "structure_is_by_analogy": true}, {"formula": "Bi2O3", "space_group": "P2_1/c", "share_of_atoms": 0.379, "formation_energy_eV_per_atom": -1.284, "structure_is_from": "the Materials Project"}, {"formula": "Bi4O7", "space_group": "P-1", "share_of_atoms": 0.167, "formation_energy_eV_per_atom": -1.197, "structure_is_from": "the Materials Project"}], "energy_above_that_mixture_meV_per_atom": 44}, "notes_on_the_results": {"notes": ["DFT reaches this structure both by itself and after a learned potential has taken the relaxation's first steps. No distortion of lower symmetry was looked for, except any that an order of spins or orbitals brings, so the crystal may be unstable against one.", "The crystal's relaxation began in space group C2 with 33 atoms in the primitive cell, and didn't keep that symmetry.", "Through its 4 to 8 O and 0 to 3 F, each Bi shares edges with 5 to 12 Bi, and corners with 0 to 7 Bi.", "The BiOF in the mixture lies 2 meV per atom below a measured form, which is in space group P4/nmm (COD 1008842).", "Another structure of this formula, one from the Materials Project in space group C2/m, lies 13 meV per atom above the crystal.", "The magnetic order is undecided, since the lowest states are too close to rank with confidence.", "The gap depends on the order: in r²SCAN and on the same k-points, another state, with opposed spins and no net moment, has a gap that is 0.06 eV wider.", "The band gap runs from the top of the valence bands at Γ in the majority spin to the bottom of the conduction bands at the zone-boundary point k = (0.5, 0, 0) in the other. The least direct gap within one spin lies at the zone-boundary point k = (0.5, 0, 0). Here k is in the reciprocal axes of the conventional cell.", "Spin–orbit coupling changes the gap by at most a third, and on average narrows the direct gaps by under a third of the least one, so the bands are taken not to be inverted by it. Its band edges weren't searched for again with spin–orbit coupling, so its gap with that may be too wide.", "In r²SCAN, a gap as narrow as this crystal's is often half the real one, or less."]}, "run_times": {"relaxation_and_ground_state": ["The learned potential PET-MAD, first guess at the structure, which DFT may not use (33 atoms): 12 s on 4 vCPUs (AMD EPYC).", "r²SCAN single point, 31 runs: from 13 s (33 atoms, 40 k-points, light settings) to 13 min (132 atoms, 36 k-points, spin-polarised, light settings) on 16 vCPUs, summing to 71 min.", "r²SCAN relaxation, 14 runs: from 98 s (33 atoms, 40 k-points, spin-polarised, 8 steps) to 27 min (132 atoms, 12 k-points, spin-polarised, 22 steps) on 16 vCPUs, summing to 2.0 h.", "r²SCAN relaxation, 2 runs (132 atoms, 60 k-points, spin-polarised, 2 steps): 6.2 to 10 min each on 32 vCPUs (AMD EPYC).", "r²SCAN single point with band energies, 3 runs (66 atoms, spin-polarised): from 3.0 min (18 k-points, bands at 18 k-points) to 17 min (48 k-points, bands at 111 k-points) on 16 vCPUs, summing to 24 min.", "r²SCAN+SOC single point with band energies (66 atoms, 18 k-points, bands at 18 k-points): 4.9 min on 16 vCPUs (AMD EPYC).", "Together these used 68 vCPU-hours."]}}